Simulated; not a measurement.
{"formula": "Yb2CuGe4O12", "space_group": "P-1", "property": "band gap", "method": {"name": "HSE06, without phonons or spin–orbit coupling", "program": "dft", "known_error": "In our tests on 44 magnetic insulators of 3d metals, HSE06 missed the measured gap, mostly an edge of absorption, by 0.7 eV on average, and was usually too wide."}, "notes": ["The least direct gap is taken within one spin.", "HSE06's band edges were sought on its k-mesh, at points where the ground state's bands lie at or near their edges, and where its own levels pointed to a narrower gap. So a place that symmetry doesn't fix is usually taken from those bands, and is only rough.", "Excitations within a partly filled d shell can absorb light far below this gap.", "Spin–orbit coupling, which is left out, splits a partly filled f shell, and may change this gap markedly.", "Coordinates of k are in the reciprocal axes of the conventional cell.", "The remaining notes are on the crystal's structure and ground state.", "r²SCAN binds trivalent Yb too weakly, by about 0.6 eV for each Yb atom beyond its usual error, and divalent YbCl₂ by 0.4, in our tests against measurement. It also puts Yb's filled 4f levels too high, which narrows the gap of a compound of divalent Yb or closes it. r²SCAN binds monovalent Cu in oxides too weakly against divalent Cu and the metal, by about 0.1 eV for each Cu atom in our test against measurement. So it makes Cu₂O unstable against CuO and Cu, though the real one is stable.", "r²SCAN can choose the wrong magnetic order, or give one to a crystal that really has none."], "caution": "The crystal's structure or ground state is in some doubt; see the notes after the results.", "values": {"band_gap_eV": 4.31, "gap_type": "between opposite spins", "valence_top_at": "zone-boundary point k = (0.5, 0, −0.5)", "conduction_bottom_at": "near k = (−0.2, 0.25, 0.55)", "least_direct_gap_eV": 4.59, "least_direct_gap_at": "zone-boundary point k = (0.5, 0, −0.5)", "band_gap_with_spin_orbit_eV": null}, "structure": {"cell": {"a": 4.934, "b": 7.105, "c": 7.798, "alpha": 66.87, "beta": 87.61, "gamma": 77.63}, "sites": [["Yb", "2i", 0.0458, 0.7695, 0.4528], ["Cu", "1a", 0, 0, 0], ["Ge", "2i", 0.4206, 0.382, 0.7904], ["Ge", "2i", 0.4616, 0.1639, 0.2235], ["O", "2i", 0.2505, 0.0142, 0.7973], ["O", "2i", 0.2234, 0.4241, 0.5955], ["O", "2i", 0.2494, 0.7709, 0.1949], ["O", "2i", 0.2681, 0.3016, 0.008], ["O", "2i", 0.2258, 0.0661, 0.3891], ["O", "2i", 0.4024, 0.6587, 0.7141]], "relaxed_in": "r²SCAN", "starting_structure": "a calculated one from the Materials Project"}, "ground_state": {"method": "r²SCAN", "program": "dft", "energy_above_hull_meV_per_atom": 46, "band_gap_eV": 0.64, "band_gap_with_spin_orbit_eV": 0.69, "magnetic_order": "ferrimagnetic", "kind_of_order_is_decided_in_this_method": false}, "notes_on_the_results": {"notes": ["The valence top is in the minority spin, and the conduction bottom in the other.", "HSE06's result is from a start with the d or f orbitals filled another way.", "From the usual start a spin turned over, and the run ended within 1 meV per atom of it, with no atom moved.", "HSE06 with spin–orbit coupling isn't set up here for magnets. The change that the coupling makes in r²SCAN would leave a gap of 4.35 eV, but what it does to this partly filled shell there needn't hold in HSE06.", "The remaining notes are on the crystal's structure and ground state.", "The magnetic order is undecided, since the lowest states are too close to rank with confidence.", "A run with spin–orbit coupling can settle in several states, so it was started both afresh and from the saved density of a run without the coupling. The start from the density gives the values with the coupling, since it ended 19 meV per Yb atom below the fresh start, which had a gap of 0.61 eV. These starts can't rule out a still lower state. Each run that read the density was on the DFT code, and its time includes a repeat of the run that saved it."]}, "run_times": {"this_property": ["HSE06 single point with band energies, 2 runs (19 atoms, 40 k-points, bands at 7 k-points, spin-polarised): 15 to 19 min each on 16 vCPUs (AMD EPYC).", "PBEsol+U single point, 2 runs (19 atoms, 12 k-points, spin-polarised): 29 to 39 s each on 4 vCPUs (AMD EPYC).", "PBEsol+U search for the lowest filling of the orbitals (19 atoms, 12 k-points, spin-polarised, light settings): 33 s on 4 vCPUs (AMD EPYC).", "Together these used 9.3 vCPU-hours."]}}